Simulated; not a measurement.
{"formula": "LaPdAu", "space_group": "Cmcm", "property": "plasma frequency and Fermi velocity", "method": {"name": "r²SCAN", "program": "The DFT code and BoltzTraP2 26.3.1", "known_error": "In our tests on 28 metals, its plasma frequencies missed the measured ones by 13% in the median and were mostly too high, most of all in the magnets Fe and FeSn, at 1.7 and 2.6 times the measured."}, "notes": ["BoltzTraP2 interpolated the bands from 1692 irreducible k-points. The sums over the Fermi surface are at 300 K, without spin–orbit coupling. The plasma frequency is Drude's, unscreened. All electrons are taken to have one mean free path λ, which isn't calculated. Correlations that make electrons heavier are left out."], "structure": {"cell": {"a": 3.866, "b": 17.581, "c": 4.065}, "sites": [["La", "4c", 0, 0.1134, 0.25], ["Pd", "4c", 0, 0.4491, 0.25], ["Au", "4c", 0, 0.2907, 0.25]], "relaxed_in": "r²SCAN", "starting_structure": "a calculated one from the Alexandria database"}, "values": {"plasma_frequency_eV": 3.51, "rms_fermi_velocity_1e5_m_per_s": 5.09, "resistivity_times_mean_free_path_1e-16_ohm_m2": 21.0, "lowest_plasma_frequency_eV": 3.28, "highest_plasma_frequency_eV": 3.74, "resistivity_times_mean_free_path_along_best_axis_1e-16_ohm_m2": 18.1, "resistivity_times_mean_free_path_along_worst_axis_1e-16_ohm_m2": 23.7}, "ground_state": {"method": "r²SCAN", "program": "dft", "energy_above_hull_meV_per_atom": 40, "magnetic_order": "none"}, "notes_on_the_results": {"notes": ["The plasma frequency is 3.74 eV along b, 3.50 along c and 3.28 along a, with a root mean square of 3.51. On their own k-mesh, these sums have 0.42 states per eV and atom at the Fermi level.", "The resistivity times λ is 18.1 × 10⁻¹⁶ Ω m² along b, 22.2 along c and 23.7 along a, with a harmonic mean of 21.0.", "The remaining notes are on the crystal's structure and ground state.", "The crystal lies 40 meV per atom above another structure of this formula, one built by analogy with a form of LaPdAg, in space group P-62m."]}, "run_times": {"this_property": ["r²SCAN single point with band energies (6 atoms, 384 k-points, bands at 108 k-points): 21 s on 4 vCPUs (AMD EPYC).", "r²SCAN single point with band energies, 7 runs (6 atoms, 384 k-points): from 9 s (bands at 292 k-points) to 16 s (bands at 846 k-points) on 16 vCPUs (AMD EPYC), summing to 89 s.", "BoltzTraP2, band interpolation and Boltzmann transport, 4 runs (6 atoms, 3 bands): from 3 s (108 irreducible k-points) to 15 s (1,692 irreducible k-points) on 4 vCPUs (AMD EPYC), summing to 26 s.", "Together these used 27 vCPU-minutes."]}}